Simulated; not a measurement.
{"reaction": "[In(OiPr)]2 → 2 In(OiPr)", "what": "Splitting the dimer of isopropoxoindium, in the gas", "ligands": {"OiPr": "isopropoxo"}, "about": "Each species is calculated as one uncharged molecule in vacuum, in its lowest form found, whatever its form in a real solid, liquid or vapour. Molecules are chosen to fill series, and some have never been made.", "series": ["Splitting the dimer of M(OiPr), in the gas", "Splitting the dimer of InZ, in the gas"], "method": {"program": "The DFT code, in Gaussian basis sets, with all electrons and scalar relativity (X2C).", "structures": "Shapes, conformers and spins were searched with the learned potential OrbMol-v2. The lowest few of each spin were then relaxed in PBE0-D3(BJ), which also gave the harmonic vibrations. That used x2c-TZVPPall on C and H, and the energies' basis on other atoms.", "energies": "Single points on those structures, each with a search for lower electronic states, in x2c-TZVPPall (quadruple zeta from K on) with added diffuse functions, and with no counterpoise correction. Open shells are unrestricted, and so is a singlet where that lowers it. Each species has the spin that is lowest in ωB97M-V, which is the main method. ωB97M(2) is a double hybrid.", "CCSD(T)": "On restricted Hartree–Fock orbitals, in x2c-TZVPPall, plus MP2's change on going to x2c-QZVPPall with added diffuse functions. Hf to Hg instead have cc-pwCVTZ-PP and cc-pwCVQZ-PP, with core potentials. The valence is correlated, with any shells just under it, and the rest is frozen. It isn't extrapolated to a complete basis.", "thermal_terms": "An ideal gas at 1 bar, of rigid rotors with PBE0-D3(BJ)'s unscaled harmonic vibrations. The entropy of modes under about 100 cm⁻¹ is damped by Grimme's formula. Only one conformer counts, so entropies and free energies of floppy molecules are rough. All the methods share these terms, and the spin–orbit shift.", "charges_and_bond_orders": "Intrinsic charges and spin populations come from the DFT code's own form of intrinsic atomic orbitals, and bond orders are Wiberg–Mayer indices in similar orbitals.", "spin_orbit_coupling": "Its shift is that of self-consistent two-component PBE0, in a triple-zeta basis with spin–orbit core potentials on heavy atoms. A light degenerate radical has its first-order lowering instead, and a free F, Cl or Br atom has its hydride's shift plus that lowering (an atom's from the DFT code's built-in PBE atom)."}, "check_against_measurements": "This reaction counts as unchecked, as the check had too few cases like it. On 20 measured enthalpies of splitting dimers (halides of Li, Na, K, Al, Ga, In, Sn and Fe, and Al2Me6), ωB97M-V is off by a mean of 5 kJ/mol (3.1%), and passes the marks that were set beforehand.", "check_of_the_search": "Of 139 random reactions that were searched again, with 2.5 times the effort and other random starts, 0 of 263 species and 2 of 32 saddles came out over 4 kJ/mol lower. The largest fall in a barrier was 41 kJ/mol (13%). The reaction enthalpies moved by a mean of 0.1 kJ/mol (0.04%). That leaves out 1 whose repeat hadn't ended.", "products_less_reactants": {"enthalpy_at_298_K_kJ_per_mol": {"ωB97M-V": 157.9, "PBE0-D3(BJ)": 148.8, "r²SCAN-D4": 157.6, "ωB97M(2)": 158.1, "CCSD(T)": 159.5}, "agreement": "The 5 values agree on its sign. They span 11 kJ/mol, or 7% of ωB97M-V's.", "its_parts_kJ_per_mol": {"ωB97M-V electronic energy": 163.9, "spin–orbit shift": -0.1, "PBE0-D3(BJ) zero-point energy": -4.9, "heating to 298 K": -1.0}, "PBE0-D3(BJ)_entropy_at_298_K_J_per_mol_K": 202, "ωB97M-V_Gibbs_energy_at_1_bar_kJ_per_mol": {"298 K": 98, "500 K": 55, "700 K": 14}, "D3(BJ)_dispersion's_part_of_PBE0's_value_kJ_per_mol": 15.3}, "ceilings_on_the_rate": {"method": "A rough ceiling, as no path was searched: the equilibrium constant, times the rate at which the two products would rejoin if every collision of hard spheres 5 Å across did so, and at most kT/h. A barrier to rejoining, a change of spin or the need to line up makes the real rate lower, perhaps by powers of ten. It's the forward rate alone, in the high-pressure limit, so a small molecule at a reactor's pressure can be far slower, and a surface far faster. The rates aren't checked against measurements, and an error of 10 kJ/mol changes one 8-fold at 300 °C. The methods share their entropies, whose error can be tenfold too, and isn't in the spread.", "200 °C": {"log10_of_the_rate_per_s": {"ωB97M-V": 2.6, "PBE0-D3(BJ)": 3.6, "r²SCAN-D4": 2.6, "ωB97M(2)": 2.6, "CCSD(T)": 2.4}, "spread_across_methods_in_powers_of_ten": 1.2, "in_ωB97M-V": {"set_by": "the products' parting", "ΔH_kJ_per_mol": 155, "log10_of_the_prefactor_of_exp(−ΔH/RT)_per_s": 19.7}}, "300 °C": {"log10_of_the_rate_per_s": {"ωB97M-V": 5.6, "PBE0-D3(BJ)": 6.4, "r²SCAN-D4": 5.6, "ωB97M(2)": 5.6, "CCSD(T)": 5.5}, "spread_across_methods_in_powers_of_ten": 1.0, "in_ωB97M-V": {"set_by": "the products' parting", "ΔH_kJ_per_mol": 154, "log10_of_the_prefactor_of_exp(−ΔH/RT)_per_s": 19.6}}, "400 °C": {"log10_of_the_rate_per_s": {"ωB97M-V": 7.7, "PBE0-D3(BJ)": 8.4, "r²SCAN-D4": 7.8, "ωB97M(2)": 7.7, "CCSD(T)": 7.6}, "spread_across_methods_in_powers_of_ten": 0.8, "in_ωB97M-V": {"set_by": "the products' parting", "ΔH_kJ_per_mol": 152, "log10_of_the_prefactor_of_exp(−ΔH/RT)_per_s": 19.5}}}, "species": [{"species": "[In(OiPr)]2", "name": "isopropoxoindium dimer", "formula": "C6H14In2O2", "spin": "singlet", "starts_relaxed": {"by the learned potential": 64, "by DFT, until clearly higher": 1}, "in_PBE0-D3(BJ)": {"bonds_to_the_centre": [{"ligand": "OiPr", "count": 2, "binds": "bridging", "distances_Å": {"In–O": [2.215, 2.233]}, "sum_of_those_bonds'_orders": 0.94, "ligand's_intrinsic_charge_e": -0.45}], "angles_degrees": {"O–In–O": [72]}, "distance_between_the_centres_Å": 3.589, "bond_order_between_the_centres": 0.11, "centre's_charge_e": {"intrinsic": 0.44, "Bader": 0.72}, "dipole_moment_D": 0.0, "highest_filled_level_eV": -5.68, "orbital_gap_eV": 4.68, "zero_point_energy_kJ_per_mol": 512.2, "entropy_at_298_K_J_per_mol_K": 517, "strongest_harmonic_infrared_bands_[cm⁻¹,km/mol]": [[353, 122], [552, 122], [998, 196], [1163, 273], [3112, 149]], "atoms_Å": "In 0.000 0.000 0.000; C 0.276 3.317 2.612; C -0.655 2.741 1.560; C -2.060 3.303 1.688; O -0.676 1.335 1.634; H 1.278 2.898 2.505; H 0.345 4.404 2.529; H -0.090 3.077 3.614; H -0.265 3.029 0.570; H -2.476 3.063 2.671; H -2.065 4.389 1.575; H -2.714 2.873 0.927; In -1.346 0.042 3.327; C -1.608 -3.280 0.712; C -0.685 -2.698 1.768; C 0.723 -3.254 1.650; O -0.671 -1.292 1.693; H -2.612 -2.865 0.811; H -1.672 -4.367 0.796; H -1.236 -3.039 -0.289; H -1.080 -2.988 2.756; H 1.144 -3.013 0.670; H 0.732 -4.340 1.764; H 1.370 -2.821 2.415"}}, {"species": "In(OiPr)", "name": "isopropoxoindium", "formula": "C3H7InO", "spin": "singlet", "spins_tried": ["singlet", "triplet"], "starts_relaxed": {"by the learned potential": 30, "by DFT, until clearly higher": 4}, "in_PBE0-D3(BJ)": {"bonds_to_the_centre": [{"ligand": "OiPr", "count": 1, "distances_Å": {"In–O": 2.012}, "bond_order": 0.88, "relaxed_force_constant_N_per_m": 217, "ligand's_intrinsic_charge_e": -0.49}], "centre's_charge_e": {"intrinsic": 0.49, "Bader": 0.7}, "dipole_moment_D": 1.33, "highest_filled_level_eV": -6.61, "orbital_gap_eV": 5.27, "zero_point_energy_kJ_per_mol": 253.7, "entropy_at_298_K_J_per_mol_K": 360, "strongest_harmonic_infrared_bands_[cm⁻¹,km/mol]": [[1020, 102], [1198, 251], [2962, 62], [3109, 87], [3127, 55]], "atoms_Å": "In 0.000 0.000 0.000; C -1.264 -3.651 -0.507; C -1.558 -2.489 -1.443; C -2.994 -2.011 -1.295; O -0.659 -1.445 -1.236; H -0.227 -3.972 -0.618; H -1.420 -3.345 0.532; H -1.915 -4.505 -0.712; H -1.427 -2.847 -2.476; H -3.175 -1.680 -0.267; H -3.183 -1.171 -1.964; H -3.707 -2.806 -1.527"}}], "notes_on_the_results": {"remarks": ["The dimer is bridged by 2 OiPr."]}, "run_times": ["search over shapes, conformers and spins, with the learned potential OrbMol-v2, 2 runs (12 to 24 atoms): 45 to 199 s each on 4 vCPUs (AMD EPYC).", "PBE0-D3(BJ) relaxations and vibrations, in the DFT code (24 atoms): 351 s on 16 vCPUs (AMD EPYC).", "single points in four functionals, with PBE0's charges and bond orders, in the DFT code (24 atoms): 142 s on 16 vCPUs (AMD EPYC).", "PBE0-D3(BJ) relaxations and vibrations, in the DFT code (12 atoms): 394 s on 4 vCPUs (AMD EPYC).", "single points in four functionals, with PBE0's charges and bond orders, in the DFT code (12 atoms): 106 s on 4 vCPUs (AMD EPYC).", "PBE0 single points without and with spin–orbit coupling, in the DFT code (24 atoms): 27 s on 8 vCPUs (AMD EPYC).", "CCSD(T) in a triple-zeta basis, and MP2 in a quadruple-zeta one, in the DFT code (24 atoms): 35 s on one H200.", "PBE0 single points without and with spin–orbit coupling, in the DFT code (12 atoms): 11 s on 4 vCPUs (AMD EPYC).", "CCSD(T) in a triple-zeta basis, and MP2 in a quadruple-zeta one, in the DFT code (12 atoms): 44 s on 16 vCPUs (AMD EPYC)."]}